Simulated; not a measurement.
{"pair": "Te–Pb", "atomic_numbers": [52, 82], "series": ["Short-range repulsion between Te and another atom", "Short-range repulsion between Pb and another atom"], "about": "The energy of two neutral atoms as they're pushed together, over that of the separate atoms in the same method. It sets how an ion scatters and slows in plasma etching, sputtering and implantation. Each value is that of the lowest electronic state found with the nuclei at rest. A real collision can be too fast to stay in that state, and can eject electrons, and in a solid the neighbours change the last few eV.", "method": "All-electron calculations in PySCF, spin-unrestricted, with scalar relativity (spin-free X2C), Gaussian nuclei, density fitting and no spin–orbit coupling. The basis is Dyall's uncontracted all-electron triple-zeta one, to which we added even-tempered diffuse functions, and d and f functions in its gaps. It has no counterpoise correction. Of the functionals, r²SCAN is the main one, and only ωB97M-V has a term for dispersion.", "search": "At each distance r²SCAN searched the spins and the numbers of filled σ, π, δ and φ orbitals, in the like double-zeta basis, with real orbitals and the symmetry C2v. It moved one electron at a time, tried the neighbouring distances' configurations and orbitals, and tried opposite spins on the two atoms. The other methods ranked up to twelve of its configurations within 2 eV of its lowest, in that basis. Its own lowest few and each of theirs were then run in the triple-zeta basis, where each method gives its lowest. They all start from r²SCAN's orbitals, so they can miss a state that it puts higher or lacks, as where Hartree–Fock would part the two spins further, or slide into another of the same symmetry. No solution's stability was tested, so one may be a saddle point, and too high. For each free atom, up to eight within 2 eV were run in every method. A d-block atom was also run from every high-spin filling of its s and d orbitals, and of their hybrids. Under about 100 eV, Hartree–Fock then made a like search of its own for the pair, and gives the lower of its two results. MP2 and CCSD(T) weren't run on that search's states.", "correlated_methods": "CCSD(T) is unrestricted MP2 in the triple-zeta basis, plus the difference between CCSD(T) and MP2 in the double-zeta one, without its highest empty orbitals. For the pair it's the lowest over the configurations that are lowest in r²SCAN, ωB97M-V or MP2. A run with an amplitude over 0.6 has broken down, and isn't counted, for the pair or for an atom. CCSD(T) also needs the same Hartree–Fock determinant in both bases. So under 100 eV it isn't given where a jump in the difference between their MP2 correlation energies suggests otherwise, as at about 0.2% of points. MP2 and CCSD(T) correlate the outer 30 of the 134 electrons, and are given only at distances where a gap still lies between those and the rest. In MP2 tests of four heavy pairs that freeze shallow shells, that raised the repulsion by up to 4% at 20 to 110 eV, and by up to 16% at a few eV.", "formulas": "ZBL, Kr–C and Molière aren't calculations of this pair. They're the general screened Coulomb formulas that simulators of sputtering and implantation use, with the last two on Firsov's screening length, as in SDTrimSP's manual (Mutzke et al., report IPP 2019-02).", "numerical_checks": "A sample of 89 pairs was searched again, about twice as widely. Atoms with open d shells are the hardest to search, and there is one such atom in 39 of those pairs, and two in 14. Of the sample's 1845 distances, the second search was over 0.05 eV lower at 5 (at worst by 0.08 eV, for Mg–La at 2.2 Å, or 4% of its energy of 2.11 eV), and the first at 4 (at worst by 0.12 eV, for Br–Zr at 2 Å, or 7.1% of its energy of -1.67 eV). At 24 test geometries of 12 pairs, a much finer grid, exact integrals on the same density, and dropping fewer nearly dependent functions each moved r²SCAN's repulsion by at most 0.004 eV, and at most 0.7%.", "lab_check": "This sort of pair hasn't been checked against measurements, which we have only for pairs of noble gases. Pairs of noble gases missed our check against 26 curves of 14 pairs, which were fitted to the scattering of fast beams between 1954 and 1974, and mostly come from one review (Leonas, Sov. Phys. Usp. 15, 266 (1973)). At the middles of those curves, from 0.4 to 78 eV, r²SCAN's closest approach is off by a mean 5.4% (the mark was 5%, the signed mean is +3.7% and the worst 13%), CCSD(T)'s by 5.4% and the ZBL formula's by 9.7%. In its changes between pairs, of a mean 0.61 Å, r²SCAN is off by 21% (the mark was a third), with the right sign in 219 of the 222 over 0.1 Å.", "doubts": ["All the methods lack spin–orbit coupling, which is strong in Pb. In rough tests of six pairs with W, Pt, Pb or Bi (smeared r²SCAN without spin, in the double-zeta basis), it raised the repulsion by 8 to 48% at 2 to 5 eV, and moved it by up to 5% near 35 eV, and by at most 0.6% over 200 eV. So the last few eV are probably too low, and the free atom's spin needn't be the real one's."], "free_atoms_in_r²SCAN": {"Te": {"spin": 2, "highest_filled_level_eV": -5.5}, "Pb": {"spin": 2, "highest_filled_level_eV": -4.2}}, "energies_eV": [{"distance_Å": 0.4, "r²SCAN": 9108.5, "LDA": 9084.4, "PBE0": 9102.5, "ωB97M-V": 9107.9, "Hartree–Fock": 9121.9, "ZBL": 10014.5, "Kr–C": 8605.3, "Molière": 10493.7}, {"distance_Å": 0.45, "r²SCAN": 6404.9, "LDA": 6384.2, "PBE0": 6400.6, "ωB97M-V": 6405.1, "Hartree–Fock": 6419.3, "ZBL": 7041.4, "Kr–C": 5966.9, "Molière": 7555.5}, {"distance_Å": 0.5, "r²SCAN": 4663.8, "LDA": 4645.3, "PBE0": 4660.4, "ωB97M-V": 4664.3, "Hartree–Fock": 4679.9, "ZBL": 5065.1, "Kr–C": 4232.2, "Molière": 5521.1}, {"distance_Å": 0.6, "r²SCAN": 2630.9, "LDA": 2615.5, "PBE0": 2629.0, "ωB97M-V": 2632.9, "Hartree–Fock": 2650.3, "ZBL": 2762.9, "Kr–C": 2245.7, "Molière": 3042.9}, {"distance_Å": 0.7, "r²SCAN": 1534.1, "LDA": 1522.1, "PBE0": 1533.2, "ωB97M-V": 1536.5, "Hartree–Fock": 1551.6, "ZBL": 1589.1, "Kr–C": 1256.5, "Molière": 1727.9}, {"distance_Å": 0.8, "r²SCAN": 935.2, "LDA": 925.5, "PBE0": 934.4, "ωB97M-V": 937.1, "Hartree–Fock": 948.5, "ZBL": 951.0, "Kr–C": 729.7, "Molière": 1002.1}, {"distance_Å": 0.9, "r²SCAN": 590.0, "LDA": 581.3, "PBE0": 589.1, "ωB97M-V": 591.3, "Hartree–Fock": 601.6, "MP2": 592.5, "ZBL": 587.6, "Kr–C": 435.2, "Molière": 590.5}, {"distance_Å": 1.0, "r²SCAN": 374.3, "LDA": 367.6, "PBE0": 373.4, "ωB97M-V": 374.9, "Hartree–Fock": 382.8, "MP2": 375.1, "CCSD(T)": 376.9, "ZBL": 373.0, "Kr–C": 264.6, "Molière": 352.3}, {"distance_Å": 1.1, "r²SCAN": 239.3, "LDA": 234.0, "PBE0": 238.5, "ωB97M-V": 239.5, "Hartree–Fock": 245.3, "MP2": 239.1, "CCSD(T)": 240.6, "ZBL": 242.5, "Kr–C": 163.2, "Molière": 212.3}, {"distance_Å": 1.2, "r²SCAN": 154.5, "LDA": 150.3, "PBE0": 153.9, "ωB97M-V": 154.6, "Hartree–Fock": 159.1, "MP2": 153.9, "CCSD(T)": 155.1, "ZBL": 161.0, "Kr–C": 101.8, "Molière": 129.0}, {"distance_Å": 1.3, "r²SCAN": 100.9, "LDA": 97.39, "PBE0": 100.4, "ωB97M-V": 100.9, "Hartree–Fock": 104.6, "MP2": 99.97, "CCSD(T)": 101.0, "ZBL": 109.0, "Kr–C": 64.02, "Molière": 78.95}, {"distance_Å": 1.4, "r²SCAN": 66.25, "LDA": 63.3, "PBE0": 65.91, "ωB97M-V": 66.22, "Hartree–Fock": 69.48, "MP2": 65.3, "CCSD(T)": 66.23, "ZBL": 75.15, "Kr–C": 40.55, "Molière": 48.6}, {"distance_Å": 1.5, "r²SCAN": 43.45, "LDA": 40.88, "PBE0": 43.19, "ωB97M-V": 43.42, "Hartree–Fock": 46.4, "MP2": 42.54, "CCSD(T)": 43.38, "ZBL": 52.61, "Kr–C": 25.83, "Molière": 30.07}, {"distance_Å": 1.6, "r²SCAN": 28.13, "LDA": 25.85, "PBE0": 27.93, "ωB97M-V": 28.09, "Hartree–Fock": 30.88, "MP2": 27.29, "CCSD(T)": 28.06, "ZBL": 37.35, "Kr–C": 16.54, "Molière": 18.69}, {"distance_Å": 1.8, "r²SCAN": 10.45, "LDA": 8.602, "PBE0": 10.32, "ωB97M-V": 10.43, "Hartree–Fock": 12.93, "MP2": 9.806, "CCSD(T)": 10.43, "ZBL": 19.52, "Kr–C": 6.857, "Molière": 7.3}, {"distance_Å": 2.0, "r²SCAN": 2.007, "LDA": 0.457, "PBE0": 1.922, "ωB97M-V": 2.033, "Hartree–Fock": 4.312, "MP2": 1.543, "CCSD(T)": 2.035, "ZBL": 10.59, "Kr–C": 2.88, "Molière": 2.887}, {"distance_Å": 2.2, "r²SCAN": -1.9, "LDA": -3.244, "PBE0": -1.941, "ωB97M-V": -1.79, "Hartree–Fock": 0.326, "MP2": -2.217, "CCSD(T)": -1.835, "ZBL": 5.915, "Kr–C": 1.222, "Molière": 1.154}, {"distance_Å": 2.4, "r²SCAN": -3.477, "LDA": -4.691, "PBE0": -3.479, "ωB97M-V": -3.262, "Hartree–Fock": -1.252, "MP2": -3.683, "CCSD(T)": -3.393, "ZBL": 3.372, "Kr–C": 0.523, "Molière": 0.465}], "closest_approach": {"about": "The turning point of a head-on collision with that energy in the centre-of-mass frame, by interpolating each method's energies.", "values": [{"energy_eV": 1, "distance_Å": {"r²SCAN": 2.038, "LDA": 1.98, "PBE0": 2.035, "ωB97M-V": 2.04, "Hartree–Fock": 2.151, "MP2": 2.021, "CCSD(T)": 2.04, "ZBL": 2.851, "Kr–C": 2.247, "Molière": 2.231}, "formulas'_errors_in_%_of_r²SCAN's_distance": {"ZBL": 39.8, "Kr–C": 10.2, "Molière": 9.5}, "of_the_methods_but_Hartree–Fock": {"spread_in_%_of_r²SCAN's_distance": 2.9, "against_ZBL": "all stop the atoms closer together"}}, {"energy_eV": 3, "distance_Å": {"r²SCAN": 1.966, "LDA": 1.919, "PBE0": 1.964, "ωB97M-V": 1.967, "Hartree–Fock": 2.049, "MP2": 1.951, "CCSD(T)": 1.967, "ZBL": 2.442, "Kr–C": 1.991, "Molière": 1.992}, "formulas'_errors_in_%_of_r²SCAN's_distance": {"ZBL": 24.2, "Kr–C": 1.2, "Molière": 1.3}, "of_the_methods_but_Hartree–Fock": {"spread_in_%_of_r²SCAN's_distance": 2.4, "against_ZBL": "all stop the atoms closer together"}}, {"energy_eV": 10, "distance_Å": {"r²SCAN": 1.808, "LDA": 1.777, "PBE0": 1.805, "ωB97M-V": 1.807, "Hartree–Fock": 1.853, "MP2": 1.797, "CCSD(T)": 1.807, "ZBL": 2.019, "Kr–C": 1.714, "Molière": 1.733}, "formulas'_errors_in_%_of_r²SCAN's_distance": {"ZBL": 11.7, "Kr–C": -5.2, "Molière": -4.1}, "of_the_methods_but_Hartree–Fock": {"spread_in_%_of_r²SCAN's_distance": 1.7, "against_ZBL": "all stop the atoms closer together"}}, {"energy_eV": 30, "distance_Å": {"r²SCAN": 1.586, "LDA": 1.568, "PBE0": 1.584, "ωB97M-V": 1.585, "Hartree–Fock": 1.607, "MP2": 1.579, "CCSD(T)": 1.585, "ZBL": 1.666, "Kr–C": 1.467, "Molière": 1.5}, "formulas'_errors_in_%_of_r²SCAN's_distance": {"ZBL": 5.1, "Kr–C": -7.5, "Molière": -5.4}, "of_the_methods_but_Hartree–Fock": {"spread_in_%_of_r²SCAN's_distance": 1.1, "against_ZBL": "all stop the atoms closer together"}}, {"energy_eV": 100, "distance_Å": {"r²SCAN": 1.302, "LDA": 1.294, "PBE0": 1.301, "ωB97M-V": 1.302, "Hartree–Fock": 1.311, "MP2": 1.3, "CCSD(T)": 1.302, "ZBL": 1.323, "Kr–C": 1.204, "Molière": 1.252}, "formulas'_errors_in_%_of_r²SCAN's_distance": {"ZBL": 1.6, "Kr–C": -7.5, "Molière": -3.9}, "of_the_methods_but_Hartree–Fock": {"spread_in_%_of_r²SCAN's_distance": 0.7, "against_ZBL": "all stop the atoms closer together"}}, {"energy_eV": 300, "distance_Å": {"r²SCAN": 1.049, "LDA": 1.045, "PBE0": 1.049, "ωB97M-V": 1.049, "Hartree–Fock": 1.054, "MP2": 1.049, "CCSD(T)": 1.051, "ZBL": 1.05, "Kr–C": 0.974, "Molière": 1.032}, "formulas'_errors_in_%_of_r²SCAN's_distance": {"ZBL": 0.1, "Kr–C": -7.1, "Molière": -1.7}, "of_the_methods_but_Hartree–Fock": {"spread_in_%_of_r²SCAN's_distance": 0.5, "against_ZBL": "they disagree on the sign"}}, {"energy_eV": 1000, "distance_Å": {"r²SCAN": 0.786, "LDA": 0.784, "PBE0": 0.786, "ωB97M-V": 0.786, "Hartree–Fock": 0.789, "ZBL": 0.79, "Kr–C": 0.741, "Molière": 0.8}, "formulas'_errors_in_%_of_r²SCAN's_distance": {"ZBL": 0.5, "Kr–C": -5.7, "Molière": 1.8}, "of_the_methods_but_Hartree–Fock": {"spread_in_%_of_r²SCAN's_distance": 0.3, "against_ZBL": "all stop the atoms closer together"}}, {"energy_eV": 3000, "distance_Å": {"r²SCAN": 0.576, "LDA": 0.575, "PBE0": 0.576, "ωB97M-V": 0.576, "Hartree–Fock": 0.577, "ZBL": 0.586, "Kr–C": 0.553, "Molière": 0.602}, "formulas'_errors_in_%_of_r²SCAN's_distance": {"ZBL": 1.7, "Kr–C": -4.0, "Molière": 4.5}, "of_the_methods_but_Hartree–Fock": {"spread_in_%_of_r²SCAN's_distance": 0.2, "against_ZBL": "all stop the atoms closer together"}}]}, "momentum_transfer_cross_section": {"about": "The classical scattering integral of 1 − cos θ over the impact area, at that energy in the centre-of-mass frame, by our own quadrature. A calculated curve counts only where it's positive, so the pair's attraction is left out. The nuclear stopping is the energy that the moving atom loses to one at rest, integrated over the impact area, and so is that area times half its loss in a head-on collision. It's for the elements' mean masses, and leaves out electronic stopping.", "values": [{"energy_eV": 100, "area_Å²": {"r²SCAN": 6.08, "LDA": 5.99, "PBE0": 6.07, "ωB97M-V": 6.08, "Hartree–Fock": 6.17, "MP2": 6.05, "CCSD(T)": 6.08, "ZBL": 6.29, "Kr–C": 5.12, "Molière": 5.47}, "formulas'_errors_in_%_of_r²SCAN's_area": {"ZBL": 3.5, "Kr–C": -15.8, "Molière": -10.0}, "nuclear_stopping": {"Te on Pb": {"energy_in_the_laboratory_eV": 162, "eV_Å²": {"r²SCAN": 463.0, "ZBL": 480.0}}, "Pb on Te": {"energy_in_the_laboratory_eV": 262, "eV_Å²": {"r²SCAN": 752.0, "ZBL": 779.0}}}}, {"energy_eV": 300, "area_Å²": {"r²SCAN": 4.02, "LDA": 3.98, "PBE0": 4.01, "ωB97M-V": 4.02, "Hartree–Fock": 4.05, "MP2": 4.02, "CCSD(T)": 4.03, "ZBL": 4.03, "Kr–C": 3.43, "Molière": 3.8}, "formulas'_errors_in_%_of_r²SCAN's_area": {"ZBL": 0.2, "Kr–C": -14.5, "Molière": -5.6}, "nuclear_stopping": {"Te on Pb": {"energy_in_the_laboratory_eV": 485, "eV_Å²": {"r²SCAN": 919.0, "ZBL": 921.0}}, "Pb on Te": {"energy_in_the_laboratory_eV": 787, "eV_Å²": {"r²SCAN": 1490.0, "ZBL": 1500.0}}}}, {"energy_eV": 1000, "area_Å²": {"r²SCAN": 2.35, "LDA": 2.34, "PBE0": 2.35, "ωB97M-V": 2.35, "Hartree–Fock": 2.37, "ZBL": 2.34, "Kr–C": 2.05, "Molière": 2.36}, "formulas'_errors_in_%_of_r²SCAN's_area": {"ZBL": -0.4, "Kr–C": -12.6, "Molière": 0.5}, "nuclear_stopping": {"Te on Pb": {"energy_in_the_laboratory_eV": 1616, "eV_Å²": {"r²SCAN": 1790.0, "ZBL": 1780.0}}, "Pb on Te": {"energy_in_the_laboratory_eV": 2624, "eV_Å²": {"r²SCAN": 2910.0, "ZBL": 2900.0}}}}, {"energy_eV": 3000, "area_Å²": {"r²SCAN": 1.31, "LDA": 1.3, "PBE0": 1.31, "ωB97M-V": 1.31, "Hartree–Fock": 1.31, "ZBL": 1.33, "Kr–C": 1.18, "Molière": 1.4}, "formulas'_errors_in_%_of_r²SCAN's_area": {"ZBL": 1.9, "Kr–C": -9.5, "Molière": 7.1}, "nuclear_stopping": {"Te on Pb": {"energy_in_the_laboratory_eV": 4847, "eV_Å²": {"r²SCAN": 2990.0, "ZBL": 3050.0}}, "Pb on Te": {"energy_in_the_laboratory_eV": 7871, "eV_Å²": {"r²SCAN": 4850.0, "ZBL": 4940.0}}}}]}, "electronic_states": {"about": "In r²SCAN. The screening is the energy as a share of the bare nuclei's repulsion. The spin is the excess of electrons with one spin over those with the other, or 2S. Where S² is well over S(S + 1), the determinant mixes several spin states, and its spin needn't be the true ground state's. Other methods' spins are given where their lowest configuration's differs. A dipole is positive if the second atom's end is. The next configuration's energy is over the lowest's, and is given only where one that was run lies within 1 eV. It has to differ in its numbers of σ, π, δ or φ electrons, or of doubly filled orbitals.", "values": [{"distance_Å": 0.4, "screening": 0.0593, "electrons": "46 σ, 54 π, 26 δ, 8 φ", "spin": 4, "S²": 6.01, "highest_filled_level_eV": -4.94, "dipole_D": -1.83, "starts_tried": 16}, {"distance_Å": 0.45, "screening": 0.0469, "electrons": "46 σ, 53 π, 27 δ, 8 φ", "spin": 2, "S²": 2.01, "highest_filled_level_eV": -4.18, "dipole_D": 0.63, "spin_in_other_methods": {"Hartree–Fock": 4}, "next_configuration_eV": 0.03, "starts_tried": 20}, {"distance_Å": 0.5, "screening": 0.038, "electrons": "46 σ, 52 π, 28 δ, 8 φ", "spin": 0, "S²": 0.0, "highest_filled_level_eV": -3.86, "dipole_D": 3.06, "next_configuration_eV": 0.05, "starts_tried": 21}, {"distance_Å": 0.6, "screening": 0.0257, "electrons": "46 σ, 54 π, 26 δ, 8 φ", "spin": 4, "S²": 6.01, "highest_filled_level_eV": -3.84, "dipole_D": -0.16, "spin_in_other_methods": {"LDA": 0}, "next_configuration_eV": 0.2, "starts_tried": 32}, {"distance_Å": 0.7, "screening": 0.0175, "electrons": "46 σ, 56 π, 27 δ, 5 φ", "spin": 2, "S²": 2.0, "highest_filled_level_eV": -1.79, "dipole_D": -0.66, "spin_in_other_methods": {"LDA": 0, "Hartree–Fock": 4}, "next_configuration_eV": 0.34, "starts_tried": 24}, {"distance_Å": 0.8, "screening": 0.0122, "electrons": "47 σ, 57 π, 26 δ, 4 φ", "spin": 4, "S²": 6.01, "highest_filled_level_eV": -2.48, "dipole_D": 0.9, "spin_in_other_methods": {"LDA": 2}, "next_configuration_eV": 0.3, "starts_tried": 34}, {"distance_Å": 0.9, "screening": 0.00865, "electrons": "50 σ, 56 π, 24 δ, 4 φ", "spin": 0, "S²": 0.33, "highest_filled_level_eV": -2.95, "dipole_D": -0.39, "spin_in_other_methods": {"Hartree–Fock": 2}, "next_configuration_eV": 0.36, "starts_tried": 19}, {"distance_Å": 1.0, "screening": 0.0061, "electrons": "50 σ, 56 π, 24 δ, 4 φ", "spin": 0, "S²": 0.0, "highest_filled_level_eV": -2.8, "dipole_D": -0.92, "starts_tried": 14}, {"distance_Å": 1.1, "screening": 0.00429, "electrons": "50 σ, 56 π, 24 δ, 4 φ", "spin": 0, "S²": 0.0, "highest_filled_level_eV": -3.09, "dipole_D": -1.19, "starts_tried": 8}, {"distance_Å": 1.2, "screening": 0.00302, "electrons": "50 σ, 56 π, 24 δ, 4 φ", "spin": 0, "S²": 0.0, "highest_filled_level_eV": -3.48, "dipole_D": -1.2, "starts_tried": 12}, {"distance_Å": 1.3, "screening": 0.00214, "electrons": "50 σ, 56 π, 24 δ, 4 φ", "spin": 0, "S²": 0.0, "highest_filled_level_eV": -3.84, "dipole_D": -1.1, "starts_tried": 12}, {"distance_Å": 1.4, "screening": 0.00151, "electrons": "50 σ, 56 π, 24 δ, 4 φ", "spin": 0, "S²": 0.0, "highest_filled_level_eV": -4.14, "dipole_D": -0.98, "starts_tried": 10}, {"distance_Å": 1.5, "screening": 0.00106, "electrons": "50 σ, 56 π, 24 δ, 4 φ", "spin": 0, "S²": 0.0, "highest_filled_level_eV": -4.41, "dipole_D": -0.86, "starts_tried": 10}, {"distance_Å": 1.6, "screening": 0.000733, "electrons": "50 σ, 56 π, 24 δ, 4 φ", "spin": 0, "S²": 0.0, "highest_filled_level_eV": -4.66, "dipole_D": -0.7, "starts_tried": 10}, {"distance_Å": 1.8, "screening": 0.000306, "electrons": "50 σ, 56 π, 24 δ, 4 φ", "spin": 0, "S²": 0.0, "highest_filled_level_eV": -5.13, "dipole_D": -0.22, "starts_tried": 10}, {"distance_Å": 2.0, "screening": 6.54e-05, "electrons": "50 σ, 56 π, 24 δ, 4 φ", "spin": 0, "S²": 0.0, "highest_filled_level_eV": -5.57, "dipole_D": 0.5, "starts_tried": 10}, {"distance_Å": 2.2, "screening": -6.81e-05, "electrons": "50 σ, 56 π, 24 δ, 4 φ", "spin": 0, "S²": 0.0, "highest_filled_level_eV": -5.91, "dipole_D": 1.39, "starts_tried": 10}, {"distance_Å": 2.4, "screening": -0.000136, "electrons": "50 σ, 56 π, 24 δ, 4 φ", "spin": 0, "S²": 0.0, "highest_filled_level_eV": -6.12, "dipole_D": 2.32, "starts_tried": 16}]}, "convergence_with_the_basis": [{"distance_Å": 0.6, "r²SCAN_eV": {"double_zeta": 2676.2, "triple_zeta": 2630.9, "quadruple_zeta": 2615.7}, "triple_over_quadruple_in_%": 0.6}, {"distance_Å": 1.1, "r²SCAN_eV": {"double_zeta": 243.4, "triple_zeta": 239.3, "quadruple_zeta": 238.4}, "triple_over_quadruple_in_%": 0.4}, {"distance_Å": 1.6, "r²SCAN_eV": {"double_zeta": 28.56, "triple_zeta": 28.13, "quadruple_zeta": 27.93}, "triple_over_quadruple_in_%": 0.7}, {"distance_Å": 2.0, "r²SCAN_eV": {"double_zeta": 2.062, "triple_zeta": 2.007, "quadruple_zeta": 1.958}, "triple_over_quadruple_in_%": 2.5}], "against_VASP": {"about": "How close VASP's PAW files can come. These are other runs than those above: r²SCAN without spin and with Fermi smearing of 0.3 eV, for the pair and its atoms, so that both codes treat spin and occupations alike. The values are free energies. VASP had its PBE-made files, a cubic box of 11 Å and the stated cutoff. Its error is against PySCF with all electrons, and includes those of its frozen cores, its overlapping spheres, its cutoff and its box, and that of PySCF's basis. The box's reached 3.5% in tests with Cs, at 3 eV. VASP's error is given as a percentage only where the all-electron repulsion is over 3 eV. A null is a run that didn't converge or finish, as VASP's may not where its spheres overlap far.", "values": [{"distance_Å": 1.1, "all_electrons_eV": 239.3, "VASP_eV": {"Te and Pb at 400 eV": 114.3, "Te and Pb_d at 400 eV": 126.8, "Te_sv_GW and Pb_sv_GW at 900 eV": 234.8}, "error_in_%": {"Te and Pb at 400 eV": -52.2, "Te and Pb_d at 400 eV": -47.0, "Te_sv_GW and Pb_sv_GW at 900 eV": -1.9}}, {"distance_Å": 1.2, "all_electrons_eV": 154.5, "VASP_eV": {"Te and Pb at 400 eV": 91.1, "Te and Pb_d at 400 eV": 97.9, "Te_sv_GW and Pb_sv_GW at 900 eV": 154.1}, "error_in_%": {"Te and Pb at 400 eV": -41.1, "Te and Pb_d at 400 eV": -36.7, "Te_sv_GW and Pb_sv_GW at 900 eV": -0.3}}, {"distance_Å": 1.3, "all_electrons_eV": 100.9, "VASP_eV": {"Te and Pb at 400 eV": 71.22, "Te and Pb_d at 400 eV": 75.14, "Te_sv_GW and Pb_sv_GW at 900 eV": 102.1}, "error_in_%": {"Te and Pb at 400 eV": -29.4, "Te and Pb_d at 400 eV": -25.5, "Te_sv_GW and Pb_sv_GW at 900 eV": 1.2}}, {"distance_Å": 1.4, "all_electrons_eV": 66.27, "VASP_eV": {"Te and Pb at 400 eV": 54.39, "Te and Pb_d at 400 eV": 56.28, "Te_sv_GW and Pb_sv_GW at 900 eV": 67.67}, "error_in_%": {"Te and Pb at 400 eV": -17.9, "Te and Pb_d at 400 eV": -15.1, "Te_sv_GW and Pb_sv_GW at 900 eV": 2.1}}, {"distance_Å": 1.5, "all_electrons_eV": 43.47, "VASP_eV": {"Te and Pb at 400 eV": 40.13, "Te and Pb_d at 400 eV": 40.38, "Te_sv_GW and Pb_sv_GW at 900 eV": 44.29}, "error_in_%": {"Te and Pb at 400 eV": -7.7, "Te and Pb_d at 400 eV": -7.1, "Te_sv_GW and Pb_sv_GW at 900 eV": 1.9}}, {"distance_Å": 1.6, "all_electrons_eV": 28.16, "VASP_eV": {"Te and Pb at 400 eV": 28.19, "Te and Pb_d at 400 eV": 27.49, "Te_sv_GW and Pb_sv_GW at 900 eV": 28.44}, "error_in_%": {"Te and Pb at 400 eV": 0.1, "Te and Pb_d at 400 eV": -2.4, "Te_sv_GW and Pb_sv_GW at 900 eV": 1.0}}, {"distance_Å": 1.8, "all_electrons_eV": 10.48, "VASP_eV": {"Te and Pb at 400 eV": 11.3, "Te and Pb_d at 400 eV": 10.53, "Te_sv_GW and Pb_sv_GW at 900 eV": 10.47}, "error_in_%": {"Te and Pb at 400 eV": 7.8, "Te and Pb_d at 400 eV": 0.5, "Te_sv_GW and Pb_sv_GW at 900 eV": -0.1}}, {"distance_Å": 2.0, "all_electrons_eV": 2.034, "VASP_eV": {"Te and Pb at 400 eV": 2.345, "Te and Pb_d at 400 eV": 2.013, "Te_sv_GW and Pb_sv_GW at 900 eV": 2.015}}, {"distance_Å": 2.2, "all_electrons_eV": -1.873, "VASP_eV": {"Te and Pb at 400 eV": -1.775, "Te and Pb_d at 400 eV": -1.899, "Te_sv_GW and Pb_sv_GW at 900 eV": -1.882}}, {"distance_Å": 2.4, "all_electrons_eV": -3.454, "VASP_eV": {"Te and Pb at 400 eV": -3.425, "Te and Pb_d at 400 eV": -3.469, "Te_sv_GW and Pb_sv_GW at 900 eV": -3.46}}]}, "run_times": ["a free atom's levels in PySCF, in r²SCAN and then Hartree–Fock, to choose its frozen core, 2 runs (1 atoms): 5 to 9 s each on 16 vCPUs (AMD EPYC).", "all-electron runs of a free atom in PySCF: a search of its configurations in r²SCAN, and then LDA, PBE0, ωB97M-V, Hartree–Fock, MP2 and CCSD(T), 2 runs (1 atoms): 67 to 84 s each on 16 vCPUs (AMD EPYC).", "all-electron runs of the pair at each distance in PySCF: a search of its configurations in r²SCAN, and then LDA, PBE0, ωB97M-V, Hartree–Fock, MP2 and CCSD(T) (2 atoms): 11,277 s on 32 vCPUs (AMD EPYC).", "a search of the pair's configurations, in all-electron Hartree–Fock in PySCF (2 atoms): 1,208 s on 32 vCPUs (AMD EPYC).", "all-electron r²SCAN single points without spin in PySCF, of the pair and its atoms (2 atoms): 419 s on 16 vCPUs (AMD EPYC)."]}